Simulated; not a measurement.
{"formula": "Ga2AsP", "space_group": "P-4m2", "property": "point defect", "of": {"defect": "P on As's site"}, "method": {"name": "r²SCAN supercell at one k-point, searched from several starting structures in PBEsol, corrected for its size, and set against HSE06's band edges", "program": "VASP 6.6.1, with our DFT code for the band edges and the permittivity, and pydefect 0.10.1 for the correction", "known_error": "This sort of defect wasn't checked systematically, but donors' levels deeper than 0.1 eV were 0.4 eV from measured ones on average, and anion vacancies' 0.6 eV; formation energies were 0.5 eV off for Schottky and Frenkel pairs, nearly all in halides, and a like calculation of neutral oxygen vacancies was 0.8 eV off."}, "notes": ["An electron that might trap itself beside it wasn't sought. Only the nearest neighbours are listed, so longer bonds may be left out.", "The remaining notes are on the crystal's structure and ground state.", "The gap in r²SCAN is typically 20 to 30% too narrow, by our tests."], "caution": "Some of these results are doubtful; see the notes after them.", "structure": {"cell": {"a": 3.929, "c": 5.559}, "sites": [["Ga", "2g", 0, 0.5, 0.2585], ["As", "1a", 0, 0, 0], ["P", "1c", 0.5, 0.5, 0.5]], "relaxed_in": "r²SCAN", "starting_structure": "an ordered model of a disordered alloy, made by putting other elements into a structure from the Materials Project or the Crystallography Open Database and relaxing it with the learned potential PET-OMat"}, "values": {"host_band_gap_eV": 1.89, "stable_charges": [0], "transition_levels": [], "formation_energy_with_fermi_level_at_valence_band_top_eV": {"0": -0.05}, "formation_energy_with_fermi_level_in_mid_gap_eV": -0.05, "growth_for_these_energies": {"favours_the_defect": "most", "chemical_potentials_from_elements_at_0_K_eV": {"P": -0.14, "As": 0.0}, "in_equilibrium_with": ["the phases into which the crystal would decompose, in its place", "solid GaP from the Materials Project"]}}, "ground_state": {"method": "r²SCAN", "program": "our DFT code", "energy_above_hull_meV_per_atom": 8, "magnetic_order": "none"}, "notes_on_the_results": {"notes": ["Charges from +2 to −2 were calculated, in a supercell of 48 atoms whose images lie 10.4 Å apart. There, at one mean-value k-point, away from Γ, VASP relaxed 13 defect structures with PBEsol, and then, with r²SCAN, the best at each charge that the defect held. A relaxation stops, often at its first step in the second functional, once it is predicted to gain under 4 meV more in the first or 8 meV in the second, and that gain is counted. One that runs out of steps may have up to 50 meV left. The size correction (after Kumagai and Oba) uses a static permittivity of 12.3.", "Aligned by the mean electrostatic potential, HSE06's valence-band top lies 0.20 eV below r²SCAN's, and its conduction-band bottom 0.14 eV above r²SCAN's, whose gap is 1.55 eV with the supercell's settings. Unless it is said below, a deep level stays put while those edges move, so its depth changes by that edge's shift.", "The defect is neutral at every Fermi level, with no level in the gap.", "At a charge of 0, it has 4 Ga at 2.37 Å, where As had 4 Ga at 2.43 Å.", "These energies put the crystal 8 meV per atom above its competing phases of other formulas, which is within the functional's error, so it is taken as level with them, which narrows the chemical potentials' range or fixes them.", "With the Fermi level at the valence-band top, the formation energy is 2.03 eV at a charge of +2. By these runs that charge is never stable, and in a larger cell the defect may not keep it.", "When neutral it costs about nothing, so it mixes freely with the host.", "Another form of this crystal is 4 meV per atom lower, so this one may be unstable to a distortion that this supercell can't hold."]}, "run_times": {"this_property": ["Our DFT code, r²SCAN single point (4 atoms, 96 k-points): 5 s on 4 vCPUs (AMD EPYC).", "Our DFT code, HSE06 single point with band energies (4 atoms, 108 k-points, bands at 1 k-point): 13 s on 16 vCPUs (AMD EPYC).", "Our DFT code, r²SCAN single point with band energies (4 atoms, 216 k-points, bands at 4 k-points): 7 s on 4 vCPUs (AMD EPYC).", "Our DFT code, r²SCAN DFPT Γ-point phonons, permittivity and Born charges with their ground state (4 atoms, 245 k-points, 1,183-point k-mesh for the density and further k-points of its own for the field's response): 41 s on 4 vCPUs (AMD EPYC).", "pydefect, finite-size charge corrections, 13 runs: 2 s each on 4 vCPUs (AMD EPYC), summing to 26 s.", "Its runs, timed or not, include those on the perfect crystal, and any on an element, but not those behind its hull of competing phases."]}}